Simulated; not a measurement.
{"formula": "Cs2SnI2Cl2", "space_group": "I4/mmm", "property": "Mössbauer parameters", "of": {"nucleus": "119Sn"}, "method": {"name": "r²SCAN+rVV10", "program": "dft", "known_error": "In our tests its isomer shifts missed 27 measured ones by 0.12 mm/s on average, and its splittings were typically a quarter off, and too large for tin(II)."}, "notes": ["The parameters are for atoms at rest. Velocities are for the γ ray of 23.87 keV. The splitting has the sign of eQVzz, for the excited level's tabulated quadrupole moment Q of −132 mb (Stone, IAEA, INDC(NDS)-0833, 2021).", "The isomer shift is against CaSnO₃ or SnO₂, from the density at the nucleus by a straight line that is fitted to the measured shifts of 27 sites. How well it ranks similar crystals hasn't been tested.", "Spin–orbit coupling is left out, which can move the gradients at and beside Sn and I. In our tests it moved some heavy elements' by next to nothing, and Bi's in Bi₂Se₃ by over half.", "The remaining notes are on the crystal's structure and ground state.", "The gap of a halide in r²SCAN+rVV10 is typically 25 to 35% too narrow, by our tests.", "With spin–orbit coupling a gap in r²SCAN+rVV10 is usually too narrow, so it needn't be nearer the real one than the gap without."], "values": {"sites": {"Sn": {"isomer_shift_mm_per_s": 4.15, "quadrupole_splitting_mm_per_s": 0.49, "Vzz_1e21_V_per_m2": -5.96, "asymmetry": 0, "Vzz_axis": "along c"}}}, "structure": {"cell": {"a": 5.555, "c": 18.804}, "sites": [["Cs", "4e", 0, 0, 0.3711], ["Sn", "2a", 0, 0, 0], ["I", "4e", 0, 0, 0.1681], ["Cl", "4c", 0, 0.5, 0]], "relaxed_in": "r²SCAN+rVV10", "starting_structure": "a calculated one from the Open Quantum Materials Database"}, "ground_state": {"method": "r²SCAN+rVV10", "program": "dft", "energy_above_hull_meV_per_atom": 0, "magnetic_order": "none"}, "notes_on_the_results": {"notes": ["By Löwdin's projections, Sn's valence shell holds 1.91 s and 1.49 p electrons, of which the p orbital along the axis of Vzz holds 0.57 electrons, and the two across it 0.46 each on average. These counts move charge from anions to cations, so they compare only between sites with like neighbours, and to about 0.03 electron. In our tests an imbalance of under 0.2 electron followed the gradient poorly. In a few test crystals an s electron was worth about +3.6 mm/s of shift, and a p electron −0.4."]}, "run_times": {"this_property": ["r²SCAN+rVV10 single point with electric field gradients (7 atoms, 147 k-points): 14 s on 4 vCPUs (AMD EPYC).", "r²SCAN+rVV10 single point (7 atoms, 147 k-points): 12 s on 4 vCPUs (AMD EPYC).", "Together these used 1.7 vCPU-minutes."]}}